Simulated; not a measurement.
{"formula": "YZrO3", "space_group": "C2", "property": "orbital make-up of the electronic states", "method": {"name": "r²SCAN, with Löwdin's projections of the states", "program": "our DFT code", "known_error": "In our tests on 61 crystals, our DFT code and VASP agreed within 0.05 eV on a centre and 1 point on a share nine times in ten, but another choice of orbitals often changes a share by 10 to 60% of itself, and typically moves a centre by 0.1 eV, or by 0.3 for an early metal's d and 0.7 for a metal's p."}, "notes": ["Our DFT code projects the states on free atoms' orbitals, made orthogonal by Löwdin's method, and our own script averages over energy, so counts and shares are approximate.", "A shell's centre is the mean energy of the middle 80% of its filled states, over all its element's atoms, and its marks are the means around their 10% and 90% points. Its count includes its share of the bonds, so a formally empty shell has one too.", "What a shell has below the lowest energy that is counted, as in the 2s bands of N, O and F, is left out, so its count can be short.", "Energies are from the valence-band top, and states are counted down to −12 eV. A shell may have gaps between its marks, so its centre is a mean and needn't be a level. Weight in a distant band can pull a mark far out, and the centre too.", "The shares of the highest filled and the lowest empty state are means over any states that are degenerate with them. Those within 0.3 eV can differ, since a flatter band nearby can outweigh that state.", "The rest of the states lies in shells that aren't named, such as most elements' outer s, or in no orbital, as between the atoms. Most metals' empty p shells aren't projected on, so their neighbours' counts and shares take in part of that weight.", "The d shell of Y is wide enough to take in part of the neighbours' states, so its weight in the filled states can be too high."], "caution": "The crystal's structure or ground state is in some doubt; see the notes after the results.", "values": {"filled_shells": {"Y 4d": {"electrons_per_atom": 1.3, "centre_eV": -5.43, "lower_mark_eV": -7.0, "upper_mark_eV": -1.0}, "Zr 4d": {"electrons_per_atom": 2.0, "centre_eV": -4.99, "lower_mark_eV": -7.2, "upper_mark_eV": -0.2}, "O 2p": {"electrons_per_atom": 4.9, "centre_eV": -5.47, "lower_mark_eV": -7.0, "upper_mark_eV": -4.2}}, "shares_within_0.3_eV_of_the_valence_band_top_percent": {"Zr 4d": 47, "Y 4d": 20, "O 2p": 13, "the rest": 20}, "shares_within_0.3_eV_of_the_conduction_band_bottom_percent": {"Zr 4d": 68, "Y 4d": 15, "O 2p": 11, "the rest": 5}, "shares_of_the_highest_filled_state_percent": {"Zr 4d": 41, "Y 4d": 20, "O 2p": 14, "the rest": 24}, "shares_of_the_lowest_empty_state_percent": {"Zr 4d": 63, "Y 4d": 19, "O 2p": 13, "the rest": 5}}, "structure": {"cell": {"a": 14.656, "b": 10.292, "c": 10.336, "beta": 134.8}, "sites": [["Y", "2a", 0, 0, 0], ["Y", "2a", 0, 0.4982, 0], ["Y", "4c", 0.0213, 0.2134, 0.7583], ["Y", "4c", 0.0207, 0.7142, 0.2826], ["Y", "4c", 0.2316, 0.9823, 0.461], ["Zr", "2b", 0, 0.4646, 0.5], ["Zr", "2b", 0, 0.968, 0.5], ["Zr", "4c", 0.2286, 0.4822, 0.9979], ["Zr", "4c", 0.2363, 0.7163, 0.7608], ["Zr", "4c", 0.2386, 0.215, 0.7173], ["O", "4c", 0.1135, 0.8464, 0.2172], ["O", "4c", 0.1161, 0.3515, 0.0067], ["O", "4c", 0.1187, 0.338, 0.4819], ["O", "4c", 0.1232, 0.1407, 0.2397], ["O", "4c", 0.1254, 0.5916, 0.5353], ["O", "4c", 0.1281, 0.6257, 0.9997], ["O", "4c", 0.1304, 0.086, 0.7255], ["O", "4c", 0.1304, 0.8399, 0.786], ["O", "4c", 0.1444, 0.5833, 0.2758], ["O", "4c", 0.1478, 0.8501, 0.5417], ["O", "4c", 0.1502, 0.0765, 0.0107], ["O", "4c", 0.1603, 0.3518, 0.7804]], "relaxed_in": "r²SCAN", "starting_structure": "a calculated one from the Alexandria database"}, "ground_state": {"method": "r²SCAN", "program": "our DFT code", "energy_above_hull_meV_per_atom": 87, "magnetic_order": "none"}, "notes_on_the_results": {"notes": ["The remaining notes are on the crystal's structure and ground state.", "Learned potentials relaxed some other structures of this formula and put them higher, and DFT didn't calculate them, so one may still be lower.", "At its size, the gap in r²SCAN is typically 20 to 40% too narrow, by our tests, and can be under half the real one."]}, "run_times": {"this_property": ["Our DFT code, r²SCAN single point with density of states (40 atoms, 4×4×4 k-mesh, 8×8×8 k-mesh for the density of states): 4.9 min on 16 vCPUs (AMD EPYC)."]}}